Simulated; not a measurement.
{"formula": "CaAl2SiO6", "space_group": "P1", "property": "band gap under pressure", "method": {"name": "r²SCAN, from cells of slightly less and more volume with the shape and atoms relaxed, at 0 K", "program": "dft", "known_error": "In our tests of r²SCAN on nine mostly stiff crystals without moments, the gap's dE/d ln V was on average 1.0 eV from the measured one and its dE/dP 7 meV per GPa, though a soft crystal's error per GPa can be many times that."}, "notes": ["The remaining notes are on the crystal's structure and ground state.", "The gap in r²SCAN is typically 20 to 30% too narrow, by our tests."], "structure": {"cell": {"a": 5.28, "b": 8.648, "c": 9.615, "alpha": 90.12, "beta": 106.12, "gamma": 90.59}, "sites": [["Ca", "1a", 0, 0, 0], ["Ca", "1a", -0.0019, 0.4961, 0.502], ["Ca", "1a", 0.5036, 0.8744, 0.498], ["Ca", "1a", 0.5082, 0.3776, 0], ["Al", "1a", 0.0011, 0.5956, -0.0012], ["Al", "1a", 0.0095, 0.0969, 0.498], ["Al", "1a", 0.041, 0.283, 0.2143], ["Al", "1a", 0.4616, 0.5856, 0.2845], ["Al", "1a", 0.4666, 0.0895, 0.7876], ["Al", "1a", 0.4903, 0.2794, 0.5042], ["Al", "1a", 0.5071, 0.7755, 0.0013], ["Al", "1a", 0.5371, 0.5922, 0.715], ["Si", "1a", 0.0355, 0.7859, 0.7089], ["Si", "1a", 0.5391, 0.0876, 0.21], ["Si", "1a", 0.9672, 0.2841, 0.7891], ["Si", "1a", 0.971, 0.7808, 0.2922], ["O", "1a", 0.0557, 0.4548, 0.8552], ["O", "1a", 0.0646, 0.9478, 0.3648], ["O", "1a", 0.1214, 0.7735, 0.8871], ["O", "1a", 0.1233, 0.2648, 0.4017], ["O", "1a", 0.2243, 0.1756, 0.854], ["O", "1a", 0.2254, 0.6701, 0.3566], ["O", "1a", 0.2647, 0.7154, 0.6457], ["O", "1a", 0.2838, 0.1984, 0.1478], ["O", "1a", 0.3669, 0.6097, 0.0953], ["O", "1a", 0.3772, 0.1011, 0.5985], ["O", "1a", 0.4286, 0.4182, 0.6336], ["O", "1a", 0.4418, 0.92, 0.1388], ["O", "1a", 0.5637, 0.4134, 0.3713], ["O", "1a", 0.5724, 0.9203, 0.8775], ["O", "1a", 0.6362, 0.0971, 0.3885], ["O", "1a", 0.6384, 0.6099, 0.9031], ["O", "1a", 0.7394, 0.7088, 0.3542], ["O", "1a", 0.7425, 0.2138, 0.8576], ["O", "1a", 0.7648, 0.1595, 0.1429], ["O", "1a", 0.7766, 0.6756, 0.6431], ["O", "1a", 0.871, 0.265, 0.6114], ["O", "1a", 0.8844, 0.7734, 0.1146], ["O", "1a", 0.9425, 0.4549, 0.1281], ["O", "1a", 0.9484, 0.9533, 0.6366]], "relaxed_in": "r²SCAN", "starting_structure": "a calculated one from the Open Quantum Materials Database"}, "values": {"gap_slope_with_pressure_meV_per_GPa": 43.8, "gap_slope_with_log_volume_eV": -6.22, "least_direct_gap_slope_with_log_volume_eV": -6.21, "hydrostatic_bulk_modulus_GPa": 142}, "ground_state": {"method": "r²SCAN", "program": "dft", "energy_above_hull_meV_per_atom": 21, "band_gap_eV": 5.59, "magnetic_order": "none"}, "notes_on_the_results": {"notes": ["With 2% less and more volume (steps of 0.02 in ln V), and the shape and atoms relaxed, the pressure changes by +3.03 and −2.64 GPa, which is a bulk modulus of 142 GPa. Each 1% of volume changes a by 0.36%, b by 0.35% and c by 0.38%, and the angles too.", "The r²SCAN gap changes by +131 meV when squeezed and by −117 meV when stretched, so dE/d ln V is −6.22 eV and dE/dP is 43.8 meV per GPa.", "The gap stays direct, so the least direct gap has nearly the same slope."]}, "run_times": {"this_property": ["r²SCAN relaxation in a fixed cell, 9 runs (40 atoms, 90 k-points): from 86 s (4 steps) to 4.3 min (5 steps) on 16 vCPUs (Intel Xeon), summing to 25 min.", "r²SCAN single point with band energies, 3 runs (40 atoms, 24 k-points, bands at 77 k-points): 47 to 79 s each on 16 vCPUs (Intel Xeon), summing to 3.1 min.", "Together these used 7.6 vCPU-hours."]}}